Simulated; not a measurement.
{"formula": "ScRu2Ga", "space_group": "Fm-3m", "property": "optical response and colour of a metal", "method": {"name": "r²SCAN", "program": "dft", "known_error": "In our tests on 21 metals, its reflectance near 633 nm missed the measured one by 4 percentage points in the median, but by 19 to 28 in copper, TiN and AuAl₂, and in an earlier test by 38 in VN."}, "notes": ["The spectrum is that of independent particles, without local fields or spin–orbit coupling. The free electrons' damping isn't calculated, but taken as 0.1 eV. The transitions between bands are smeared by 0.1 eV, and their lifetimes, which would smooth peaks and dips, are left out.", "A reflectance is a flat surface's at normal incidence, and the colour is that of its mirror reflection in daylight. They and ε are means over polarisations. The film is free-standing and has that mean ε, and the sunlight is AM1.5G. The sphere is far smaller than the wavelength, and a value for a range is a mean over photon energy. The dip is the lowest clear local minimum from 390 to 750 nm, and its place is only rough.", "The lowest plasmon is taken as the first energy at which ε₁ rises through zero with an ε₂ under 2, or under 5 if that zero is sharp. The strongest peak of energy loss can lie far higher."], "values": {"unscreened_plasma_energy_of_free_electrons_eV": 5.44, "lowest_plasmon_eV": 1.98, "interband_onset_eV": null, "width_of_clear_window_above_plasmon_eV": 0.0, "reflectance_percent": {"450 nm": 29, "550 nm": 36, "633 nm": 35, "650 nm": 46}, "permittivity_at_633_nm": {"ε1": -0.87, "ε2": 4.6}, "dip_in_reflectance": {"wavelength_nm": 600, "reflectance_percent": 25}, "interband_ε2": {"0.5 eV": 146, "0.75 eV": 47, "1 eV": 27, "1.25 eV": 23, "1.5 eV": 9.2, "2 eV": 4.4, "3 eV": 7.4, "5 eV": 13}, "plasmonic_quality_−ε1/ε2_at_633_nm": 0.19, "colour_CIELAB": {"L*": 66, "a*": -12, "b*": 3, "C*": 12}, "sunlight_absorbed_by_an_opaque_piece_percent": 38, "daylight_through_a_10_nm_film_percent": 44, "absorption_of_a_small_sphere_in_water_um2_per_um3": {"400 to 700 nm": 19, "700 to 1350 nm": 5.1}, "mean_interband_ε2_from_800_to_2500_nm": 40}, "structure": {"cell": {"a": 6.186}, "sites": [["Sc", "4a", 0, 0, 0], ["Ru", "8c", 0.25, 0.25, 0.25], ["Ga", "4b", 0.5, 0.5, 0.5]], "relaxed_in": "r²SCAN", "starting_structure": "a calculated one from the Open Quantum Materials Database"}, "ground_state": {"method": "r²SCAN", "program": "dft", "energy_above_hull_meV_per_atom": 55, "magnetic_order": "none"}, "notes_on_the_results": {"notes": ["With the transitions between bands, the lowest plasmon lies at 1.98 eV, where the mean ε₁ rises through zero and ε₂, with the free electrons' part, is 4.7. With such a loss a zero counts only if its width is under a fifth of its energy, and this one's width is 0.27 eV, which depends on the assumed damping.", "Up to 8 eV, the mean ε₂ of the transitions between bands has local peaks of 13 at 2.4 eV and 24 at 3.8 eV. It is already over 1 at 0.3 eV, the lowest energy that is looked at, so no onset is given. It is over 1 at the plasmon, so no clear window, in which it would stay under 1, opens there.", "Between 0.5 and 5 eV, a small sphere of it in water absorbs with its most prominent peak at 1.89 eV, where its cross-section for each volume is 43 μm² per μm³ and ε is −3.2 + 4.7i. The sphere's plasmon needs ε₁ near −3.5 and a small ε₂.", "The remaining notes are on the crystal's structure and ground state.", "The crystal lies 55 meV per atom above another structure of this formula, one from OQMD in space group P4/mmm."]}, "run_times": {"this_property": ["r²SCAN single point with independent-particle optics (4 atoms, 1,024 k-points, 63 bands, k·p interpolation between the k-points): 21 s on 4 vCPUs (Intel Xeon)."]}}